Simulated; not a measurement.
{"formula": "Cu2SnV3(PO4)6", "space_group": "P1", "property": "band gap", "method": {"name": "HSE06, without phonons or spin–orbit coupling, but for the values that name the coupling", "program": "dft", "known_error": "In our tests on 44 magnetic insulators of 3d metals, HSE06 missed the measured gap, mostly an edge of absorption, by 0.7 eV on average, and was usually too wide."}, "notes": ["HSE06 can hold up moments and open a false gap in a compound that is really a metal, as many with one d electron or a mixed valence are.", "That is with the moments along c, and is only an estimate, since a magnet's band edges may be other states in the two methods.", "Coordinates of k are in the reciprocal axes of the conventional cell.", "The remaining notes are on the crystal's structure and ground state.", "r²SCAN binds monovalent Cu in oxides too weakly against divalent Cu and the metal, by about 0.1 eV for each Cu atom in our test against measurement. So it makes Cu₂O unstable against CuO and Cu, though the real one is stable.", "r²SCAN+U can choose the wrong magnetic order, or give one to a crystal that really has none.", "With a U, an order of the d orbitals can distort a crystal far more than it really does."], "caution": "The crystal's structure or ground state is in some doubt; see the notes after the results.", "structure": {"cell": {"a": 8.495, "b": 8.547, "c": 8.558, "alpha": 60.25, "beta": 60.85, "gamma": 60.32}, "sites": [["Cu", "1a", 0, 0, 0], ["Cu", "1a", 0.4649, 0.5187, 0.4024], ["Sn", "1a", 0.9018, 0.381, 0.2484], ["V", "1a", 0.0472, 0.6644, 0.5359], ["V", "1a", 0.4003, 0.8773, 0.744], ["V", "1a", 0.558, 0.1617, 0.024], ["P", "1a", 0.2265, 0.2691, 0.8479], ["P", "1a", 0.2351, 0.5584, 0.1439], ["P", "1a", 0.2364, 0.9752, 0.4257], ["P", "1a", 0.7159, 0.4855, 0.6423], ["P", "1a", 0.7204, 0.0622, 0.3549], ["P", "1a", 0.7252, 0.7754, 0.9245], ["O", "1a", 0.043, 0.3169, 0.0095], ["O", "1a", 0.0454, 0.5379, 0.195], ["O", "1a", 0.0472, 0.1345, 0.4059], ["O", "1a", 0.2167, 0.1016, 0.8306], ["O", "1a", 0.225, 0.7567, 0.983], ["O", "1a", 0.2299, 0.4352, 0.6599], ["O", "1a", 0.2397, 0.9474, 0.6167], ["O", "1a", 0.2423, 0.7836, 0.4436], ["O", "1a", 0.2437, 0.5718, 0.313], ["O", "1a", 0.4067, 0.2127, 0.8854], ["O", "1a", 0.4077, 0.0232, 0.2605], ["O", "1a", 0.4084, 0.3979, 0.0839], ["O", "1a", 0.534, 0.6425, 0.7027], ["O", "1a", 0.5421, 0.0213, 0.5073], ["O", "1a", 0.5492, 0.8338, 0.8728], ["O", "1a", 0.6967, 0.4751, 0.4742], ["O", "1a", 0.7007, 0.2594, 0.3395], ["O", "1a", 0.7093, 0.6065, 0.1138], ["O", "1a", 0.7243, 0.2942, 0.8052], ["O", "1a", 0.7256, 0.9362, 0.9556], ["O", "1a", 0.7378, 0.0823, 0.1551], ["O", "1a", 0.8962, 0.526, 0.579], ["O", "1a", 0.9062, 0.9087, 0.3853], ["O", "1a", 0.9086, 0.7182, 0.7685]], "relaxed_in": "r²SCAN+U (U = 1 eV on V)", "starting_structure": "a calculated one from the Materials Project"}, "values": {"band_gap_eV": 0.36, "gap_type": "direct", "valence_top_at": "Γ", "conduction_bottom_at": "Γ", "least_direct_gap_eV": 0.36, "band_gap_with_spin_orbit_eV": 0.36, "sizes_of_the_largest_moments_within_atomic_spheres_μB": {"V": 1.44, "Cu": 0.74}}, "ground_state": {"method": "r²SCAN+U", "program": "dft", "energy_above_hull_meV_per_atom": 29, "band_gap_eV": 0.05, "band_gap_with_spin_orbit_eV": 0.05, "magnetic_order": "ferrimagnetic"}, "notes_on_the_results": {"notes": ["Both edges belong to the majority spin.", "The valence bands are as high at the zone-boundary point k = (0, 0, 0.5), to within 0.01 eV.", "Spin–orbit coupling doesn't change the gap in r²SCAN+U on this structure, and so is taken not to change HSE06's.", "The coupling changes the ground state's gap by at most a third, and on average narrows its direct gaps by under a third of the least one, so the bands are taken not to be inverted by it.", "The remaining notes are on the crystal's structure and ground state.", "The crystal's relaxation moved far from the starting structure.", "The crystal's relaxation began in space group R3 with 36 atoms in the primitive cell, and didn't keep that symmetry.", "The ground state's band edges weren't searched for again with spin–orbit coupling, so its gap with that may be too wide."]}, "run_times": {"this_property": ["HSE06 single point with band energies, 3 runs (36 atoms, 3×3×3 k-mesh, spin-polarised): from 2.8 min to 3.1 min (both of those: bands at 9 k-points) on 32 vCPUs (AMD EPYC), summing to 8.8 min.", "PBEsol+U single point, 2 runs (36 atoms, 8 k-points, spin-polarised): 31 to 45 s each on 4 vCPUs (AMD EPYC).", "PBEsol+U search for the lowest filling of the orbitals (36 atoms, 8 k-points, spin-polarised, light settings): 16 min on 4 vCPUs (AMD EPYC).", "Together these used 5.8 vCPU-hours."]}}